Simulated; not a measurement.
{"formula": "HgS", "space_group": "F-43m", "property": "lattice thermal conductivity", "of": {"temperature_K": 300}, "method": {"name": "the phonons' Boltzmann equation with three-phonon, four-phonon and isotope scattering but none by electrons, and wave-like tunnelling between branches, on forces from r²SCAN+rVV10", "program": "The DFT code, phono3py 4.13 and FourPhonon 1.3, with our own scripts for the force constants", "known_error": "In our tests near 300 K, some in PBEsol, crystals that were too anharmonic for this method or had imaginary modes came out at 0.3 to 4 times the measured value."}, "notes": ["The supercells' electrons are smeared by 0.2 eV, which weakens any anomaly that comes from the Fermi surface.", "Wavevectors q are in the reciprocal axes of the conventional cell.", "The values leave out spin–orbit coupling.", "The remaining notes are on the crystal's structure and ground state.", "A real form can lie above another if it is made at high pressure or temperature. DFT can also misrank two forms, as r²SCAN puts rutile above anatase, and hcp Co above bcc."], "caution": "Some of these results are doubtful; see the notes after them.", "values": {"conductivity_W_per_m_K": null}, "structure": {"cell": {"a": 5.895}, "sites": [["Hg", "4a", 0, 0, 0], ["S", "4c", 0.25, 0.25, 0.25]], "relaxed_in": "r²SCAN+rVV10", "starting_structure": "a measured one from the Crystallography Open Database"}, "ground_state": {"method": "r²SCAN+rVV10", "program": "dft", "energy_above_hull_meV_per_atom": 42, "magnetic_order": "none"}, "notes_on_the_results": {"notes": ["The conductivity isn't settled, since at 300 K the calculated widths of its phonons are on average 15.6% of their frequencies, counting none as over 100%, and we trust this perturbation theory only up to 8%. Without four-phonon scattering, whose calculated rates are unsure once they are so high, the mean width would be 5.7%. The fitted force constants give no imaginary phonon.", "The solution itself came to 0.67 W/(m K), as a mean over directions. That and the figures below may be far off, and count as no values. In our tests, crystals that were too anharmonic mostly came out at 0.4 to 0.9 times their measured conductivities, but CuI at 4 times. The force constants were fitted to the forces in 76 randomly displaced supercells, without the long-range forces of Born charges, which need a gap.", "In r²SCAN+rVV10 the crystal has no gap, or one of under 0.1 eV. Heat that electrons carry, which is most of a good metal's, is left out, and so is their scattering of phonons. In our test, InAs, InSb and black phosphorus, whose calculated gaps are under 0.1 eV, came within 13% of their measured conductivities. Cu, TiC and θ-TaN came within 15% of the lattice's part in published calculations that have that scattering, but W was 4 times as high. Al was about 2 to 3.5 times as high as published even without it. TiN, HfN, TaC and NbC, which were checked for their high values, were 4 to 9 times as high as published lattice parts.", "The heat capacity is 1.52 MJ/(m³ K). In displacements as large as classical thermal motion's, the cubic forces are 29% of the harmonic ones. The strongest bonds set that figure, which says little of a loosely held atom. Over all the modes, most of which carry little heat, the phonons' widths are on average 15.6% of their frequencies, and would be 5.7% without four-phonon scattering. Four-phonon collisions make 62% of the scattering of those that carry the heat.", "Half of the heat is carried by phonons below 32 cm⁻¹, and nine tenths below 228, in a spectrum that reaches 290 and whose widest gap runs from 99 to 169. Half is carried by free paths of over 3.6 nm, in modes that hold 2.6% of the heat capacity. Half is carried by phonons that are faster than 1.5 km/s, and half by those that live longer than 2.7 ps. These medians follow whichever modes still carry the heat, so more scattering can raise them.", "By frequency, in steps of 25 cm⁻¹ from zero, the shares of the heat are 37, 16, 12, 17, 0, 0, 0, 2, 5 and 7%, with 4% above 250. By branch, counted from the lowest at each wavevector, they are 14, 18, 51, 6, 7 and 4%.", "These are the 8 modes with the largest shares of the heat on this mesh of 9,261 wavevectors, each with its number of equivalent wavevectors, its frequency, speed and lifetime, and their joint share: branch 3 at q = (1/21, 1/21, 1/21), ×8, 16 cm⁻¹, 3.4 km/s, 25 ps, 6.9%; branch 3 at q = (1/7, 1/21, 1/21), ×24, 29 cm⁻¹, 3.0 km/s, 11 ps, 5.0%; branch 3 at q = (2/21, 0, 0), ×6, 17 cm⁻¹, 3.0 km/s, 24 ps, 3.6%; branch 3 at q = (2/21, 2/21, 0), ×12, 25 cm⁻¹, 3.1 km/s, 12 ps, 3.0%; branch 1 at q = (1/21, 1/21, 1/21), ×8, 5 cm⁻¹, 1.1 km/s, 80 ps, 2.3%; branch 2 at q = (1/21, 1/21, 1/21), ×8, 5 cm⁻¹, 1.1 km/s, 80 ps, 2.3%; branch 1 at q = (1/7, 1/21, 1/21), ×24, 11 cm⁻¹, 1.4 km/s, 17 ps, 1.8%; branch 1 at q = (2/21, 0, 0), ×6, 8 cm⁻¹, 1.5 km/s, 37 ps, 1.3%. The modes nearest Γ also stand for the longer waves that the mesh misses, so their shares, and those of the lowest frequencies, depend on the mesh. The four-phonon rates are sampled at random, so the lifetime and share of a mode that is scattered mostly that way can be far off.", "It would be the same with one isotope of each element, and 2% lower by relaxation times, which treat every collision as resisting the flow. Tunnelling between modes gives 20% of it, or 0.13 W/(m K), which is left out of the shares of the heat above. Tunnelling isn't calculated again for any figure in grains, with one isotope or without four-phonon scattering. Our own correction for the longest sound waves, which phono3py's mesh samples poorly, gives 7% of the conductivity. In grains of 100 nm, whose walls scatter every phonon, it is 0.59 W/(m K), or 88% as much. No value is given without four-phonon scattering, since it came out over three times as high or unphysical, as can happen where a mode has almost no three-phonon decay on the mesh.", "At 300 K its phonons are strongly damped. Heat then also shifts their frequencies, which is left out, and can change the value by a third or more.", "A separate calculation of its harmonic spectrum, by frozen waves, found no imaginary mode at its own wavevectors.", "The remaining notes are on the crystal's structure and ground state.", "The crystal lies 42 meV per atom above another structure of this formula, a measured one (COD 9012082) in space group P3_221.", "The ground state's bands, in r²SCAN+rVV10, touch or overlap only slightly, and that functional can close a real gap."]}, "run_times": {"this_property": ["Drawing of randomly displaced supercells: 1 s on 4 vCPUs (AMD EPYC).", "r²SCAN+rVV10 single point, 80 runs: from 7 s (20 atoms, 36 k-points) to 39 s (30 atoms, 4×4×4 k-mesh) on 16 vCPUs, summing to 21 min.", "phono3py and FourPhonon, phonon Boltzmann transport with three-phonon scattering and randomly sampled four-phonon processes, after a fit of force constants to given forces (2 atoms, 9,261 three-phonon q-points): 90 s on 16 vCPUs (AMD EPYC).", "Together these used 6.0 vCPU-hours."]}}